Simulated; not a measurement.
{"formula": "TaSb", "space_group": "P4/nmm", "property": "Bader charges", "method": {"name": "r²SCAN+rVV10, with Bader's analysis of the density", "program": "our DFT code", "known_error": "In our tests on over 100 crystals, our DFT code's and VASP's mean charges of an element differed by 0.01 e in the median, and by about 0.3 e at most, in perchlorates, where our DFT code's match a calculation with all the electrons."}, "notes": ["A Bader charge is not an oxidation state: in a salt it's usually smaller, and in an alloy it also counts how the atoms share the space.", "Our own script averages the atoms' charges, and gives any maximum of the density on a bond between two like atoms of a non-metal or metalloid to those atoms.", "Electrons between the atoms, as in an electride, count as an atom's unless the density has a maximum there.", "The values leave out spin–orbit coupling."], "structure": {"origin_choice": 2, "cell": {"a": 3.542, "c": 6.553}, "sites": [["Ta", "2c", 0.25, 0.25, 0.1253], ["Sb", "2c", 0.25, 0.25, 0.6726]], "relaxed_in": "r²SCAN+rVV10", "starting_structure": "a calculated one from the Alexandria database"}, "values": {"mean_charges_e": {"Ta": 0.63, "Sb": -0.63}, "mean_basin_volumes_Å3": {"Ta": 16.9, "Sb": 24.2}}, "ground_state": {"method": "r²SCAN+rVV10", "program": "our DFT code", "energy_above_hull_meV_per_atom": 101, "magnetic_order": "none"}, "notes_on_the_results": {"notes": ["The remaining notes are on the crystal's structure and ground state.", "Spin–orbit coupling takes the ground state's density of states at the Fermi level from 0.25 to 0.17 per eV per atom."]}, "run_times": {"this_property": ["Our DFT code, r²SCAN+rVV10 single point with Bader charges (4 atoms, 2,366 k-points): 18 s on 4 vCPUs (AMD EPYC)."]}}